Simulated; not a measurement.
{"formula": "K3GdNb2O8", "space_group": "P-3m1", "property": "refractive index and optical absorption", "method": {"name": "r²SCAN by independent particles, moved to HSE06's gap, without excitons, local fields, phonons or spin–orbit coupling", "program": "dft", "known_error": "We have no test on magnets, and in our tests on 54 other crystals with direct gaps over 1.2 eV, it missed the refractive index measured below the gap by 3% on average."}, "notes": ["In a magnet one shift for all transitions is crude, and those within an ion's own shell, which colour many such crystals, are missing. r²SCAN misplaces the f levels of Gd, so the transitions from or to them are unreliable.", "The onsets share the error of HSE06's gap. In our tests on 35 oxides of early transition metals to which it gave over 4 eV, HSE06's gap was always wider than the measured one, mostly an edge of absorption, by 1.0 eV on average.", "The remaining notes are on the crystal's structure and ground state.", "In a wide-gap oxide of Ti, V, Nb, Ta, Mo or W, the gap in r²SCAN is typically 0 to 15% below the measured edge of absorption, by our tests.", "r²SCAN can choose the wrong magnetic order, or give one to a crystal that really has none."], "caution": "The crystal's structure or ground state is in some doubt; see the notes after the results.", "values": {"refractive_index_at_long_wavelengths": 1.78, "electronic_permittivity": 3.18, "refractive_index_at_589_nm": 1.81, "refractive_index_at_589_nm_by_polarisation": {"across c": 1.79, "along c": 1.86}, "birefringence_at_long_wavelengths": 0.072, "birefringence_at_589_nm": 0.076, "abbe_number": 39, "onset_of_direct_absorption_at_1_per_μm_eV": 5.95, "onset_above_band_gap_eV": 0.1, "onset_of_direct_absorption_at_10_per_μm_eV": 6.31, "direct_absorption_at_589_nm_per_μm": 0, "efficiency_of_an_ideal_solar_cell_0.5_μm_thick_by_direct_absorption_percent": 0.0}, "structure": {"cell": {"a": 6.142, "c": 7.634}, "sites": [["K", "1a", 0, 0, 0], ["K", "2d", "1/3", "2/3", 0.3359], ["Gd", "1b", 0, 0, 0.5], ["Nb", "2d", "1/3", "2/3", 0.7761], ["O", "2d", "1/3", "2/3", 0.0108], ["O", "6i", 0.1708, 0.8292, 0.6828]], "relaxed_in": "r²SCAN", "starting_structure": "a calculated one, made by putting other elements into a structure from the Materials Project or the Crystallography Open Database and relaxing it with the learned potential PET-OMat"}, "ground_state": {"method": "r²SCAN", "program": "dft", "energy_above_hull_meV_per_atom": 31, "magnetic_order": "ferromagnetic", "kind_of_order_is_decided_in_this_method": false}, "notes_on_the_results": {"notes": ["Every transition is moved up by 1.09 eV, which makes the least direct gap 5.89 eV, as in HSE06. The band gap in HSE06 is 5.85 eV, and without phonons nothing is absorbed between the two.", "The transition across r²SCAN's least direct gap, at Γ, is weak: its Kane energy 2|p|²/m is 0.75 eV, as a mean over polarisations (0.10 across c and 2.0 along c). Several states lie at each end, and the Kane energy is summed over those at one end. The first transition at that point whose mean Kane energy is 1 eV or more lies 0.30 eV higher.", "Some polarisation reaches 1 per μm at 5.90 eV, and at 6.14 eV all of them do, a spread of 0.24 eV. By axis, it is first reached at 6.14 eV across c and 5.90 eV along c.", "Up to 13 eV, the mean ε₂, smoothed by 0.1 eV, has peaks of 4.3 at 7.1 eV, 4.4 at 8.4 eV and 4.2 at 10.4 eV.", "The remaining notes are on the crystal's structure and ground state.", "The magnetic order is undecided, since the lowest states are too close to rank with confidence.", "The gap depends on the order: in r²SCAN and on the same k-points, another state, with opposed spins and no net moment, has a gap that is 0.09 eV wider."]}, "run_times": {"this_property": ["HSE06 single point with band energies (14 atoms, 18 k-points, bands at 2 k-points, spin-polarised): 28 s on 16 vCPUs (AMD EPYC).", "r²SCAN single point with independent-particle optics (14 atoms, 144 k-points, 135 bands, k·p interpolation between the k-points, spin-polarised): 2.9 min on 4 vCPUs (Intel Xeon).", "r²SCAN single point with independent-particle optics (14 atoms, 144 k-points, 1 k-point for the optics, 53 empty bands, spin-polarised): 2.2 min on 4 vCPUs (Intel Xeon).", "Together these used 28 vCPU-minutes."]}}